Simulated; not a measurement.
{"formula": "ScPO4", "space_group": "I4_1/amd", "property": "elastic stiffness", "method": {"name": "r²SCAN, from the stresses under strains of about 1% with the atoms relaxed, at 0 K", "program": "dft", "known_error": "In our tests of r²SCAN on semiconductors and insulators without moments, the bulk modulus was typically 6% from the measured one (167 crystals), and the shear modulus 4%, mostly too high (57)."}, "notes": ["The constants are the independent ones, in Voigt's notation, with x along a and y in the plane of a and b.", "The first three moduli are a polycrystal's, as Hill's means of Reuss's and Voigt's bounds, and they give the sound speeds and the Debye temperature. The hydrostatic bulk modulus is a single crystal's, in the limit of zero pressure. The minimum conductivity is Cahill's estimate of what vibrations alone would carry in the same solid fully disordered, at high temperature, and isn't the crystal's.", "An elastically stable crystal can still have unstable vibrations.", "The remaining notes are on the crystal's structure and ground state.", "The gap in r²SCAN is typically 20 to 30% too narrow, by our tests."], "values": {"bulk_modulus_GPa": 171, "shear_modulus_GPa": 88.3, "young_modulus_GPa": 226, "poisson_ratio": 0.28, "elastically_stable": true, "elastic_constants_GPa": {"C11": 300, "C12": 43.8, "C13": 123, "C33": 417, "C44": 104, "C66": 37.6}, "density_g_per_cm3": 3.69, "hydrostatic_bulk_modulus_GPa": 165, "bulk_modulus_bounds_GPa": [165, 178], "shear_modulus_bounds_GPa": [79.2, 97.5], "universal_anisotropy_index": 1.2, "bulk_over_shear_modulus": 1.94, "young_moduli_along_x_y_z_GPa": [264, 264, 329], "linear_compressibilities_along_x_y_z_per_TPa": [2.6, 2.6, 0.86], "longitudinal_sound_speed_km_per_s": 8.85, "transverse_sound_speed_km_per_s": 4.89, "mean_sound_speed_km_per_s": 5.45, "debye_temperature_K": 741, "minimum_lattice_thermal_conductivity_W_per_m_K": 2.2}, "measured": ["Measured: density 3.7 g/cm³ (tetragonal).", "Measured: density 3.71 g/cm³ (pretulite, calculated from X-ray cell)."], "structure": {"origin_choice": 2, "cell": {"a": 6.591, "c": 5.793}, "sites": [["Sc", "4a", 0, 0.75, 0.125], ["P", "4b", 0, 0.25, 0.375], ["O", "16h", 0, 0.0698, 0.2066]], "relaxed_in": "r²SCAN", "starting_structure": "a measured one from the Crystallography Open Database"}, "ground_state": {"method": "r²SCAN", "program": "dft", "energy_above_hull_meV_per_atom": 0, "magnetic_order": "none"}, "run_times": {"this_property": ["r²SCAN relaxation in a fixed cell for the elastic constants, 4 runs (12 atoms, 192 k-points): from 11 s (5 steps) to 23 s (7 steps) on 16 vCPUs (AMD EPYC), summing to 62 s."]}}